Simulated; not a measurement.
{"formula": "CaMgSi2O6", "space_group": "C2/c", "property": "point defect", "of": {"defect": "interstitial H"}, "method": {"name": "r²SCAN supercell at one k-point, searched from several starting structures in PBEsol, corrected for its size, and set against HSE06's band edges", "program": "VASP 6.6.1, with our DFT code for the band edges and the permittivity, and pydefect 0.10.1 for the correction", "known_error": "Hydrogen's levels were 0.07 eV from measured ones on average in eight semiconductors, though in wide gaps it came out deep where a shallow state is also seen; formation energies were 0.5 eV off for Schottky and Frenkel pairs, nearly all in halides, and a like calculation of neutral oxygen vacancies was 0.8 eV off."}, "notes": ["Charges from +1 to −1 were calculated, in a supercell of 60 atoms whose images lie 9.6 Å apart. There, at one mean-value k-point, away from Γ, VASP relaxed eleven defect structures with PBEsol, and then, with r²SCAN, the best at each charge that the defect held. A relaxation stops, often at its first step in the second functional, once it is predicted to gain under 4 meV more in the first or 8 meV in the second, and that gain is counted. One that runs out of steps may have up to 50 meV left. The size correction (after Kumagai and Oba) uses a static permittivity of 6.0 to 7.0 by axis.", "Only its likeliest places were calculated, so a lower one may have been missed. Only the nearest neighbours are listed, so longer bonds may be left out. HSE06 often makes so wide a gap too narrow, by a few tenths of an eV or, in the widest, by over 2 eV, so levels may lie further from one edge or both than is given, and one just inside the true gap may be missed. The edges' error also passes into the formation energies of charged states, and of those with a shallow or localised carrier.", "The remaining notes are on the crystal's structure and ground state.", "The gap in r²SCAN is typically 20 to 30% too narrow, by our tests."], "structure": {"cell": {"a": 10.012, "b": 9.699, "c": 5.505, "beta": 110.84}, "sites": [["Ca", "4e", 0, 0.107, 0.25], ["Mg", "4e", 0, 0.7601, 0.25], ["Si", "8f", 0.1996, 0.417, 0.1987], ["O", "8f", 0.1143, 0.2751, 0.1114], ["O", "8f", 0.1272, 0.096, 0.6861], ["O", "8f", 0.1547, 0.4882, 0.4315]], "relaxed_in": "r²SCAN", "starting_structure": "a calculated one from the Materials Project"}, "values": {"host_band_gap_eV": 6.5, "stable_charges": [1, -1], "transition_levels": [{"charges": "+1/-1", "above_valence_band_eV": 3.94, "below_conduction_band_eV": 2.56}], "formation_energy_with_fermi_level_at_valence_band_top_eV": {"+1": -1.98, "-1": 5.89}, "formation_energy_with_fermi_level_in_mid_gap_eV": 1.27, "growth_for_these_energies": {"favours_the_defect": "most", "chemical_potentials_from_elements_at_0_K_eV": {"H": -0.71}, "in_equilibrium_with": ["H₂ gas at 1000 K and 1 bar"]}}, "ground_state": {"method": "r²SCAN", "program": "our DFT code", "energy_above_hull_meV_per_atom": 80, "magnetic_order": "none"}, "notes_on_the_results": {"notes": ["Aligned by the mean electrostatic potential, HSE06's valence-band top lies 0.84 eV below r²SCAN's, and its conduction-band bottom 0.30 eV above r²SCAN's, whose gap is 5.36 eV with the supercell's settings. Unless it is said below, a deep level stays put while those edges move, so its depth changes by that edge's shift.", "The level (+1/−1) takes more than one electron at once (negative U), and there the charge 0 lies 1.23 eV higher.", "At a charge of +1, it has 2 O at 1.13 to 1.37 Å. At a charge of −1, it has 1 Si at 1.52 Å, and 2 O atoms have moved 0.7 to 0.8 Å away from it.", "With the Fermi level at the valence-band top, the formation energy is 3.18 eV at a charge of 0. By these runs that charge is never stable.", "H₂ is taken as no richer than at 1000 K and 1 bar, and all else is at 0 K. Steam and hydrogen's other gaseous compounds are counted only as solids at 0 K, so in a crystal that hydrogen reduces easily the true formation energy is higher. With the Fermi level less than 1.98 eV above the valence-band top, or less than 0.61 eV below the conduction-band bottom, its energy is below zero, so it would form until it had pushed the Fermi level back.", "The remaining notes are on the crystal's structure and ground state.", "The crystal lies 80 meV per atom above another structure of this formula, a measured one (COD 1000007) in space group C2/c too but with its atoms arranged differently."]}, "run_times": {"this_property": ["Our DFT code, r²SCAN single point (20 atoms, 36 k-points): 12 s on 4 vCPUs (AMD EPYC).", "Our DFT code, HSE06 single point with band energies (20 atoms, 24 k-points, bands at 1 k-point): 49 s on 16 vCPUs (AMD EPYC).", "Our DFT code, r²SCAN single point with band energies (20 atoms, 75 k-points, bands at 4 k-points): 17 s on 4 vCPUs (AMD EPYC).", "Our DFT code, r²SCAN DFPT Γ-point phonons, permittivity and Born charges with their ground state (20 atoms, 36 k-points, further k-points of its own for the field's response): 26 s on 16 vCPUs (AMD EPYC).", "pydefect, finite-size charge corrections, 11 runs: 2 to 3 s each on 4 vCPUs (AMD EPYC), summing to 31 s.", "Its runs, timed or not, include those on the perfect crystal, and any on an element, but not those behind its hull of competing phases."]}}